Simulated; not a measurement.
{"guest": "W", "face": "TaSi₂(10-12)", "about": "W in place of Ta, from the face inwards. That bears on whether it gathers at the face of a growing film of TaSi2, or is buried in it. The face was cut from the crystal with a = 4.80, c = 6.59 Å, with Si outermost.", "method": "Plane-wave PAW DFT in VASP 6.6.1, with its usual datasets at 450 eV. rev-vdW-DF2 made the structures, from the proposals of the learned potential PET-MAD. RPBE, BEEF-vdW and r²SCAN+rVV10 are single points on those, with all lengths scaled to each one's own lattice. The face is an ideal one, in a small cell with no other defect, and energies are electronic unless they say otherwise. The slab is Ta24Si52, 10.2 Å thick with its lowest 24 atoms held, in a cell of 1.02 nm² by 23.9 Å. Its k-mesh is 2×2 shifted for structures and 4×3 shifted for energies, which are extrapolated from a Gaussian smearing of 0.2 eV, and have a dipole correction. The slab's runs have no spin, and each state was tested for a magnet from one start in rev-vdW-DF2. As the clean slab relaxed, an atom moved by 0.37 Å from the ideal cut. Against rev-vdW-DF2's, lengths are +0.6% in RPBE, +0.0% in BEEF-vdW, -0.5% in r²SCAN+rVV10. The guest is counted from solid W, and the atom that it replaces from solid Ta, which needn't be in equilibrium with this compound.", "search": "One Ta atom was replaced in each of 4 of its planes. At each site, PET-MAD relaxed 32 starts up to 1.5 Å off the site, and DFT the lowest one or two that stayed within 2.4 Å of it and left the other atoms on theirs. Any structure in which whole planes of the film had slid was set aside, even if lower, since these values are for the unfaulted film. The guest may be lower between the atoms, on top of the face, or where a neighbour has filled the site, none of which is sought here, and nor is any barrier.", "known_errors": ["Our check against measurements, mostly quoted ones, had only lone atoms in pure metals, with no halogen and only two on a lattice site. It added the interstitials' zero-point energies. For the deepest H's energy against the enthalpy of solution in the bulk, in 14 cases (H), rev-vdW-DF2 was off by a mean 0.11 eV (24% of their mean size), and by 21% in the changes between them, which met our mark. The first figure is 42% in RPBE, 52% in BEEF-vdW and 23% in r²SCAN+rVV10. For the face's state against the deepest, beside the enthalpy of segregation, in 15 cases (C, S, Si and H), rev-vdW-DF2 was off by a mean 0.29 eV (23% of their mean size), and by 56% in the changes between them, which missed our mark. The first figure is 25% in RPBE, 25% in BEEF-vdW and 30% in r²SCAN+rVV10. Those on a lattice site were off by 0.70 eV (50%) and 0.75 eV (79%), against measurements that we had marked beforehand as weak.", "In random samples, the differences between a case's states and tops moved by a mean 0.01 eV (1% of their mean size) and at most 0.10 eV, in 174 cases, with two more k-points each way in rev-vdW-DF2. Lone atoms' formation energies then moved by a mean 0.01 eV (1% of their mean size) and at most 0.14 eV, in 171 cases. The Bader charges' grid wasn't tested.", "Our DFT code, a second code with its own datasets, differed on the energies between states and tops by a mean 0.02 eV (1% of their mean size) and at most 0.14 eV, in 122 cases, and in r²SCAN+rVV10 by a mean 0.02 eV (1% of their mean size) and at most 0.15 eV, in 122 cases. It didn't repeat the formation energies.", "On lattice sites, a larger slab moved those differences in rev-vdW-DF2 by a mean 0.11 eV (13% of their mean size) and at most 0.53 eV, in 18 cases, and the formation energies by a mean 0.09 eV (5% of their mean size) and at most 0.59 eV, in 20 cases.", "Between the atoms, a larger slab moved those differences in rev-vdW-DF2 by a mean 0.08 eV (4% of their mean size) and at most 0.37 eV, in 9 cases, and the formation energies by a mean 0.05 eV (4% of their mean size) and at most 0.20 eV, in 9 cases.", "With three times the starts, on the same potential, 1 of 119 states and 1 of 15 tops were new or over 0.05 eV lower."], "sites": [{"site_under_the_outermost_atoms_Å": 0.8, "the_guest_lies": "in the site", "formation_energy_eV": {"rev-vdW-DF2": 0.41, "RPBE": 0.39, "BEEF-vdW": 0.38, "r²SCAN+rVV10": 0.45, "range": "0.07 eV, 17% of their mean size", "signs": "agree"}, "energy_over_that_at_4.2_Å_eV": {"rev-vdW-DF2": -0.2, "RPBE": -0.19, "BEEF-vdW": -0.19, "r²SCAN+rVV10": -0.2, "range": "0.01 eV, 5% of their mean size", "signs": "agree"}, "in_rev-vdW-DF2": {"move_off_the_site_Å": 0.12, "height_over_the_clean_face's_outermost_atoms_Å": -0.9, "nearest_neighbours_Å": {"Si": [2.49, 2.51, 2.52, 2.64, 2.65, 2.68, 2.69, 2.74], "Ta": [3.11, 3.22]}, "bader_charge_e": 0.12, "largest_move_of_a_film_atom_Å": 0.1, "it_and_its_neighbours_Å": "W 0.00 0.00 -0.90; Si -1.23 -0.74 -2.94; Si 0.33 2.34 -0.07; Si 1.17 -2.00 -1.89; Si 2.33 -0.88 -0.03; Si -0.10 2.13 -2.47; Si -2.37 -0.88 -0.02; Si 2.37 1.16 -1.43; Si -2.42 1.16 -1.43; Ta 1.19 0.30 -3.76; Ta -1.22 -2.97 -1.21"}}, {"site_under_the_outermost_atoms_Å": 1.2, "the_guest_lies": "in the site", "formation_energy_eV": {"rev-vdW-DF2": 0.57, "RPBE": 0.56, "BEEF-vdW": 0.55, "r²SCAN+rVV10": 0.64, "range": "0.09 eV, 16% of their mean size", "signs": "agree"}, "energy_over_that_at_4.2_Å_eV": {"rev-vdW-DF2": -0.03, "RPBE": -0.02, "BEEF-vdW": -0.03, "r²SCAN+rVV10": -0.01, "range": "0.02 eV, of values near zero", "signs": "too near zero to tell"}, "in_rev-vdW-DF2": {"move_off_the_site_Å": 0.12, "height_over_the_clean_face's_outermost_atoms_Å": -1.33, "nearest_neighbours_Å": {"Si": [2.51, 2.52, 2.64, 2.64, 2.65, 2.66, 2.7, 2.78], "Ta": [3.07, 3.23, 3.28]}, "bader_charge_e": 0.14, "largest_move_of_a_film_atom_Å": 0.09, "it_and_its_neighbours_Å": "W 0.00 0.00 -1.33; Si 1.32 -0.89 -3.28; Si -1.19 -1.96 -2.36; Si -1.16 1.98 -0.04; Si -2.38 0.96 -1.94; Si -2.26 -1.01 -0.38; Si 2.41 0.97 -1.91; Si 0.02 2.19 -2.92; Si 2.40 -1.01 -0.37; Ta -1.16 0.22 -4.16; Ta 1.23 2.94 -0.79; Ta 1.20 -3.05 -1.57"}}, {"site_under_the_outermost_atoms_Å": 3.3, "the_guest_lies": "in the site", "formation_energy_eV": {"rev-vdW-DF2": 0.58, "RPBE": 0.55, "BEEF-vdW": 0.55, "r²SCAN+rVV10": 0.62, "range": "0.07 eV, 12% of their mean size", "signs": "agree"}, "energy_over_that_at_4.2_Å_eV": {"rev-vdW-DF2": -0.02, "RPBE": -0.03, "BEEF-vdW": -0.02, "r²SCAN+rVV10": -0.03, "range": "0.01 eV, of values near zero", "signs": "too near zero to tell"}, "in_rev-vdW-DF2": {"move_off_the_site_Å": 0.04, "height_over_the_clean_face's_outermost_atoms_Å": -3.34, "nearest_neighbours_Å": {"Si": [2.57, 2.58, 2.6, 2.63, 2.69, 2.7, 2.73, 2.82, 2.82, 2.85], "Ta": [3.22, 3.22, 3.26, 3.28]}, "bader_charge_e": 0.16, "largest_move_of_a_film_atom_Å": 0.08, "it_and_its_neighbours_Å": "W 0.00 0.00 -3.34; Si -1.17 -0.76 -5.49; Si 1.20 -1.95 -4.54; Si 0.00 2.41 -2.37; Si 0.03 0.37 -0.74; Si -0.03 2.13 -4.98; Si -2.32 1.11 -4.15; Si 2.33 -1.10 -2.44; Si -2.43 -1.11 -2.44; Si 2.47 1.11 -4.15; Si 0.01 -2.09 -1.41; Ta -1.17 -2.97 -3.74; Ta 1.22 0.25 -6.31; Ta -2.40 1.34 -1.58; Ta 2.41 1.35 -1.57"}}, {"site_under_the_outermost_atoms_Å": 4.2, "the_guest_lies": "in the site", "formation_energy_eV": {"rev-vdW-DF2": 0.6, "RPBE": 0.58, "BEEF-vdW": 0.58, "r²SCAN+rVV10": 0.65, "range": "0.07 eV, 12% of their mean size", "signs": "agree"}, "in_rev-vdW-DF2": {"move_off_the_site_Å": 0.02, "height_over_the_clean_face's_outermost_atoms_Å": -4.17, "nearest_neighbours_Å": {"Si": [2.59, 2.59, 2.62, 2.63, 2.72, 2.72, 2.73, 2.8, 2.84, 2.84], "Ta": [3.19, 3.26, 3.27, 3.28]}, "bader_charge_e": 0.17, "largest_move_of_a_film_atom_Å": 0.04, "it_and_its_neighbours_Å": "W 0.00 0.00 -4.17; Si 1.17 1.96 -2.94; Si -0.07 -2.47 -4.97; Si 0.06 -0.28 -6.77; Si -1.19 0.73 -1.94; Si -2.32 -1.11 -3.29; Si 2.35 1.09 -5.02; Si 0.04 2.12 -5.88; Si -2.43 1.10 -5.01; Si 2.46 -1.11 -3.29; Si -0.03 -2.19 -2.36; Ta 1.20 -0.24 -1.22; Ta 2.40 -1.38 -5.89; Ta -2.41 -1.39 -5.88; Ta -1.20 3.03 -3.74"}}], "run_times": ["rev-vdW-DF2 single points on a crystal at several volumes in VASP, 3 runs (1 to 9 atoms): 398 to 716 s each on 16 vCPUs (AMD EPYC).", "RPBE single points on a crystal at several volumes in VASP, 3 runs (1 to 9 atoms): 21 to 119 s each on 16 vCPUs (AMD EPYC).", "BEEF-vdW single points on a crystal at several volumes in VASP, 3 runs (1 to 9 atoms): 228 to 758 s each on 16 vCPUs (AMD EPYC, Intel Xeon).", "r²SCAN+rVV10 single points on a crystal at several volumes in VASP, 3 runs (1 to 9 atoms): 94 to 454 s each on 16 vCPUs (AMD EPYC).", "a search with the learned potential PET-MAD, 5 runs (76 atoms): 54 to 78 s each on 16 vCPUs (AMD EPYC).", "rev-vdW-DF2 relaxation of a slab in VASP, with the learned potential PET-MAD choosing the steps, 6 runs (76 atoms): 525 to 849 s each on 16 vCPUs (AMD EPYC, Intel Xeon).", "rev-vdW-DF2 single point on a slab in VASP, with Bader's charges by critic2, 5 runs (76 atoms): 545 to 604 s each on 16 vCPUs (AMD EPYC, Intel Xeon).", "RPBE, BEEF-vdW and r²SCAN+rVV10 single points on a slab in VASP, 5 runs (76 atoms): 2,174 to 3,188 s each on 16 vCPUs (AMD EPYC, Intel Xeon).", "rev-vdW-DF2 test for spin in VASP, 5 runs (76 atoms): 646 to 899 s each on 16 vCPUs (AMD EPYC, Intel Xeon)."]}